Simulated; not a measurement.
{"formula": "Na3SbO4", "space_group": "P2/c", "property": "surface energy and band edges", "of": {"face": "(1 0 -1)", "termination": "O, with O at 0.16 Å and Na3Sb at 0.24 Å beneath it as cut"}, "method": {"name": "r²SCAN on a slab, with HSE06 for the band edges that are marked so", "program": "dft", "known_error": "In our tests on ten faces, ionisation energies were on average 0.4 eV off in HSE06 and 0.8 in r²SCAN, and up to 1.1 and 1.7 too low (MgO), and seven faces' affinities 0.3 and 0.4 eV off on average, and up to 0.9 and 1.2; the surface energy is untested."}, "notes": ["The band edges are the crystal's own, and leave out the face's states in the gap.", "The cut breaks 14.1 Na–O (2.26 to 2.55 Å) and 4.7 Sb–O (2.05 Å) bonds per nm², for the two new faces together.", "The slab is bare and stoichiometric. A learned potential (PET-OMat) chose its cut and starting positions, from which r²SCAN relaxed it, with its middle held. A reconstruction may have been missed.", "The values leave out spin–orbit coupling.", "The remaining notes are on the crystal's structure and ground state.", "The gap in r²SCAN is typically 20 to 30% too narrow, by our tests."], "structure": {"cell": {"a": 5.772, "b": 6.566, "c": 5.427, "beta": 109.46}, "sites": [["Na", "2e", 0, 0.1018, 0.25], ["Na", "2e", 0, 0.6249, 0.25], ["Na", "2f", 0.5, 0.8851, 0.25], ["Sb", "2f", 0.5, 0.3684, 0.25], ["O", "4g", 0.2723, 0.1667, 0.0409], ["O", "4g", 0.3036, 0.4032, 0.5009]], "relaxed_in": "r²SCAN", "starting_structure": "a measured one from the Crystallography Open Database", "slab": {"atoms": 80, "thickness_A": 22.8, "surface_cell": {"a": 6.47, "b": 6.57, "gamma": 90.0}}}, "values": {"surface_energy_J_per_m2": 0.67, "ionisation_energy_eV": 5.49, "electron_affinity_eV": 2.42, "ionisation_energy_hse06_eV": 6.29, "electron_affinity_hse06_eV": 2.14, "gap_at_face_eV": 2.96, "filled_surface_states_above_valence_top_eV": 0.11, "tensile_surface_stress_averaged_over_directions_N_per_m": 1.3, "outer_atoms_move_out_from_slab_middle_A": {"O": 0.12}}, "ground_state": {"method": "r²SCAN", "program": "dft", "energy_above_hull_meV_per_atom": 0, "magnetic_order": "none"}, "run_times": {"this_property": ["The learned potential PET-OMat, first guess at the structure, which DFT may not use (16 atoms): 12 s on 4 vCPUs (Intel Xeon).", "The learned potential PET-OMat, screening and relaxations of candidate slabs, 3 runs (at most 128 atoms): from 1.7 min (1 face) to 13 min (14 faces) on 16 vCPUs (AMD EPYC), summing to 17 min.", "r²SCAN relaxation in a fixed cell, 3 runs (cell with vacuum): from 14 s (32 atoms, 9 k-points, 4 steps) to 56 s (48 atoms, 6 k-points, 5 steps) on 4 vCPUs (Intel Xeon 6975P-C), summing to 1.8 min.", "r²SCAN relaxation in a fixed cell, 3 runs (cell with vacuum): from 12 s (48 atoms, 9 k-points, 2 steps) to 38 s (80 atoms, 9 k-points, 4 steps) on 16 vCPUs (AMD EPYC), summing to 82 s.", "r²SCAN single point, 8 runs: from 10 s (16 atoms, 4×4×4 k-mesh) to 2.3 min (48 atoms, 16 k-points, cell with vacuum) on 4 vCPUs, summing to 4.7 min.", "r²SCAN single point, 4 runs (cell with vacuum): from 12 s (48 atoms, 6 k-points) to 53 s (80 atoms, 16 k-points) on 16 vCPUs (AMD EPYC), summing to 1.9 min.", "r²SCAN single point with band energies, 3 runs (cell with vacuum): from 36 s (48 atoms, 16 k-points, bands at 38 k-points) to 65 s (80 atoms, 12 k-points, bands at 29 k-points) on 16 vCPUs (AMD EPYC), summing to 2.8 min.", "r²SCAN single point with band energies, 2 runs (16 atoms, bands at 1 k-point): 7 s (36 k-points) and 7 s (40 k-points) on 4 vCPUs (AMD EPYC).", "HSE06 single point, 4 runs: from 11 s (16 atoms, 36 k-points) to 67 s (48 atoms, 6 k-points, cell with vacuum) on 16 vCPUs (AMD EPYC), summing to 2.4 min.", "Together these used 7.1 vCPU-hours.", "These runs were for 3 cuts of its faces together."]}}